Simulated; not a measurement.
{"material": "amorphous SiO₂/largely crystalline HfO₂ with an oxide layer of 50% V and 50% Zr", "family": "dipole layers between amorphous silica and largely crystalline hafnia", "design": {"dopant": "V", "codopant": "Zr", "share": 50}, "added_cations_1e14_per_cm2": {"V": 3.63, "Zr": 3.63}, "method": "Learned potentials made this structure. NEP89 quenched the two films, and PET-MAD relaxed them, and then, with every mass set to 25 u, melted the middle of the stack at 5000 K, held it at 3200 K for 4.5 ps, cooled it to 1400 K in 9 ps and then to 100 K, and relaxed it. r²SCAN at 500 eV (PAW, Γ point, dipole correction) then relaxed it for up to 12 steps, towards 0.12 eV/Å. Atoms tagged 0 stayed where the potentials put them, and those tagged 2 moved as one body. The undoped stacks' and crystalline oxides' values were calculated beforehand in the DFT code, with the same PAW files. A threshold shift is the vacuum step of a blank, which is the same stack with a layer of HfO₂, less this stack's.", "check_against_measurements": "This method missed its check: for six elements, differences between mean shifts were 0.32 V off, where 0.25 was allowed and predicting no change gives 0.44. That supports a large change's direction, and not its size. The other quantities are unchecked. No measured shift was compared for V. No measured shift was compared for Zr.", "limits": "There is no silicon channel, gate metal or fixed charge, and the layer was put at the interface by hand. The potentials have no explicit long-range electrostatics. PET-MAD's energies favour large dipoles more than r²SCAN's do, so it probably exaggerates differences between layers. The slab's free faces can set its gap. The melt's height is fixed by an assumed volume for each oxide, which the added thickness mostly repeats.", "note": "This is one small glass. Its step scatters from glass to glass by 0.6 to 1.2 V, depending on the layer, so only the mean of many is a prediction. A state's shares are as the DFT code divides it among the atoms, and another division would give other shares.", "zero_of_the_shifts": "The blank only adds HfO₂ to HfO₂, which should shift nothing, yet its vacuum step lies 0.26 ± 0.05 V from that of the stack with no layer, for an unknown cause. So the zero of these shifts is unsure by about that much, and those from the blank were mostly more negative than the measured ones. This layer's mean shift is negative from the blank and positive from the stack with no layer, so the calculation doesn't show which way it moves a threshold.", "threshold_shift_of_all_cells_V": {"mean": -0.211, "standard_error": 0.069, "cells": 127, "mean_from_the_stack_with_no_layer": 0.052}, "r2SCAN": {"vacuum_step_hafnia_less_silica_eV": -0.34, "slab_gap_eV": 1.844, "highest_filled_state_shares": {"O": 0.95, "Si": 0.0, "Hf": 0.05, "V": 0.0, "Zr": 0.0}, "lowest_empty_state_shares": {"O": 0.26, "Si": 0.0, "Hf": 0.02, "V": 0.72, "Zr": 0.01}, "threshold_shift_V": -1.082, "largest_force_left_eV_per_angstrom": 0.12, "dopants": {"V": {"effective_coordination_number": 3.8, "oxygen_bond_angstrom": 1.704, "share_of_its_oxygens_on_Si": 0.0, "share_of_its_oxygens_on_Hf": 0.46}, "Zr": {"effective_coordination_number": 4.81, "oxygen_bond_angstrom": 2.048, "share_of_its_oxygens_on_Si": 0.42, "share_of_its_oxygens_on_Hf": 0.42}}, "Si_O_Si_bridges": 45, "oxygens_on_one_Si": 6, "O_O_bonds": 0}, "structure_from_the_learned_potentials": {"cell_angstrom": [10.5, 10.5, 30.0], "elements": "O O Si O O O O O O Si Si O Si Si Si O O O Si O O O Si O O O Si Si O O Si O O O Si O Si O O Si O O O O O Si O Si O Si Si O O Si Si Si O O O O O Si O O O O Si Si O O O O Hf Hf O Hf O O Hf O Hf O O Hf Hf O Hf O Hf O O O O O O Hf O O O O O Hf O Hf O O Hf Hf O O Hf O O O O O O O O O Hf O O O O Hf O O Hf Hf Hf O O Hf O Hf Hf O O O O O Hf O O O O O V O Zr V O O Zr O Zr V O O O O O O Zr O V O O O", "tags": "10000100011111010100010000011110100100011101110110011100100100010010101011121212111122212122221111112211112121212221212212112212111122222222112211111111111111111111111111", "positions_angstrom": [[5.445, 4.151, 10.403], [2.27, 1.735, 8.6], [4.449, 5.534, 6.403], [8.019, 7.15, 5.41], [8.524, 3.012, 6.635], [10.186, 5.043, 10.701], [5.318, 6.712, 5.662], [0.569, 9.319, 8.85], [6.514, 10.289, 7.9], [3.042, 0.817, 9.708], [1.047, 7.711, 12.603], [5.895, 8.554, 9.997], [1.243, 2.106, 11.972], [2.343, 10.412, 13.512], [6.81, 8.898, 8.718], [10.299, 5.85, 16.477], [5.598, 1.404, 6.037], [8.331, 9.054, 9.338], [6.651, 0.181, 6.302], [6.735, 7.722, 7.608], [9.37, 0.597, 8.054], [2.203, 10.129, 15.117], [8.494, 4.187, 7.747], [1.124, 5.967, 8.526], [9.398, 8.479, 7.101], [2.342, 7.92, 7.379], [1.857, 1.486, 7.013], [9.518, 3.576, 10.405], [4.546, 0.923, 10.345], [7.346, 2.051, 17.02], [6.521, 3.568, 11.506], [7.057, 4.287, 8.448], [3.963, 5.048, 13.019], [2.818, 5.676, 6.309], [5.484, 4.293, 8.792], [1.824, 3.525, 12.513], [4.62, 2.615, 6.535], [8.17, 0.663, 5.866], [8.886, 5.684, 7.331], [5.927, 8.382, 11.607], [1.2, 1.069, 13.232], [7.11, 7.398, 12.153], [1.88, 10.378, 6.781], [2.151, 1.203, 10.986], [10.373, 2.429, 11.172], [0.946, 5.953, 10.17], [4.791, 5.529, 7.998], [2.54, 4.974, 12.33], [6.105, 10.01, 12.183], [1.972, 9.331, 8.014], [1.638, 6.504, 7.059], [7.984, 3.282, 10.845], [9.937, 0.932, 16.728], [7.131, 6.136, 13.263], [9.27, 1.555, 6.731], [6.573, 7.714, 5.988], [0.736, 7.358, 11.022], [0.367, 1.914, 6.454], [4.869, 4.063, 5.803], [5.885, 2.177, 12.16], [4.868, 2.918, 8.137], [9.285, 6.987, 6.449], [3.149, 9.836, 9.006], [8.474, 6.09, 14.13], [9.59, 3.572, 8.775], [6.321, 9.27, 5.516], [5.038, 0.806, 11.88], [9.541, 9.507, 8.357], [3.87, 0.353, 12.945], [3.066, 2.214, 6.216], [2.337, 5.318, 10.746], [0.346, 6.641, 6.058], [4.843, 4.323, 20.414], [8.493, 4.421, 20.466], [9.941, 0.65, 20.928], [3.139, 0.783, 23.053], [6.624, 0.553, 20.884], [8.388, 9.875, 22.574], [4.995, 9.656, 20.507], [6.637, 7.47, 24.587], [10.034, 1.725, 19.248], [4.555, 7.863, 12.228], [3.167, 5.731, 20.888], [6.744, 1.854, 19.221], [10.138, 6.031, 23.064], [3.134, 4.657, 24.537], [8.392, 3.366, 24.16], [9.775, 8.462, 19.735], [4.89, 8.618, 24.158], [6.782, 8.548, 20.042], [1.39, 7.147, 22.771], [4.887, 1.901, 22.767], [4.889, 7.149, 22.769], [3.136, 9.907, 24.521], [1.344, 6.272, 18.944], [8.485, 9.727, 20.475], [8.235, 7.636, 17.352], [8.365, 0.473, 18.936], [1.29, 0.805, 18.687], [4.597, 3.666, 16.356], [10.137, 7.469, 24.587], [3.139, 6.03, 23.064], [3.475, 0.61, 20.89], [1.317, 4.742, 20.481], [2.718, 3.276, 20.091], [10.111, 5.765, 21.011], [6.638, 6.033, 23.061], [3.203, 1.544, 19.195], [10.142, 2.216, 24.58], [10.319, 3.302, 20.539], [8.389, 8.621, 24.159], [6.348, 5.777, 20.426], [8.394, 4.625, 22.581], [1.393, 1.901, 22.762], [1.384, 9.872, 22.573], [4.834, 0.131, 18.726], [6.641, 9.913, 24.53], [5.025, 7.877, 18.054], [4.894, 9.874, 22.575], [10.143, 4.659, 24.538], [10.017, 7.142, 18.358], [3.138, 2.213, 24.587], [6.646, 3.289, 20.73], [0.354, 3.564, 17.992], [4.884, 4.623, 22.581], [4.888, 3.366, 24.162], [1.737, 3.775, 15.714], [6.639, 4.66, 24.532], [6.876, 6.977, 18.689], [4.433, 9.449, 16.93], [3.16, 7.202, 19.02], [3.568, 8.321, 20.479], [8.387, 7.15, 22.77], [10.14, 0.782, 23.054], [6.638, 2.219, 24.583], [1.389, 8.616, 24.158], [6.638, 0.784, 23.055], [3.141, 7.467, 24.59], [10.138, 9.911, 24.529], [8.39, 1.9, 22.767], [3.048, 1.341, 16.97], [8.395, 3.002, 19.023], [1.391, 3.365, 24.16], [1.389, 4.621, 22.579], [6.84, 4.706, 12.576], [1.916, 6.366, 13.124], [7.798, 8.81, 14.832], [4.922, 2.756, 19.003], [4.736, 5.285, 16.94], [0.095, 8.493, 16.768], [1.156, 10.163, 16.876], [0.182, 4.174, 16.466], [6.345, 5.643, 17.108], [3.734, 6.293, 16.026], [6.381, 10.026, 14.534], [4.72, 8.737, 15.019], [9.22, 7.54, 15.27], [3.18, 2.72, 15.885], [9.395, 3.378, 15.621], [3.548, 2.24, 14.444], [4.176, 5.378, 18.61], [2.604, 8.895, 17.76], [5.92, 6.392, 14.288], [8.572, 5.807, 18.998], [4.106, 6.917, 13.953], [2.041, 9.01, 12.715], [8.579, 1.794, 15.978], [5.784, 0.202, 16.219], [10.404, 7.961, 13.689], [7.895, 1.081, 14.612]]}, "structure_after_r2SCAN": {"cell_angstrom": [10.5, 10.5, 30.0], "elements": "O O Si O O O O O O Si Si O Si Si Si O O O Si O O O Si O O O Si Si O O Si O O O Si O Si O O Si O O O O O Si O Si O Si Si O O Si Si Si O O O O O Si O O O O Si Si O O O O Hf Hf O Hf O O Hf O Hf O O Hf Hf O Hf O Hf O O O O O O Hf O O O O O Hf O Hf O O Hf Hf O O Hf O O O O O O O O O Hf O O O O Hf O O Hf Hf Hf O O Hf O Hf Hf O O O O O Hf O O O O O V O Zr V O O Zr O Zr V O O O O O O Zr O V O O O", "tags": "10000100011111010100010000011110100100011101110110011100100100010010101011121212111122212122221111112211112121212221212212112212111122222222112211111111111111111111111111", "positions_angstrom": [[5.45, 4.183, 10.403], [2.27, 1.735, 8.6], [4.449, 5.534, 6.403], [8.019, 7.15, 5.41], [8.524, 3.012, 6.635], [10.2, 5.084, 10.69], [5.318, 6.712, 5.662], [0.569, 9.319, 8.85], [6.514, 10.289, 7.9], [3.031, 0.818, 9.693], [1.027, 7.778, 12.551], [5.852, 8.548, 9.935], [1.254, 2.119, 11.956], [2.453, 10.469, 13.469], [6.81, 8.898, 8.718], [10.357, 6.108, 16.265], [5.598, 1.404, 6.037], [8.33, 9.055, 9.338], [6.651, 0.181, 6.302], [6.735, 7.722, 7.608], [9.37, 0.597, 8.054], [2.513, 10.276, 15.091], [8.494, 4.187, 7.747], [1.124, 5.967, 8.526], [9.398, 8.479, 7.101], [2.342, 7.92, 7.379], [1.857, 1.486, 7.013], [9.533, 3.614, 10.411], [4.544, 1.018, 10.256], [7.473, 2.38, 16.638], [6.534, 3.633, 11.517], [7.057, 4.287, 8.448], [3.932, 5.188, 12.99], [2.818, 5.676, 6.309], [5.484, 4.293, 8.792], [1.842, 3.55, 12.441], [4.62, 2.615, 6.535], [8.17, 0.663, 5.866], [8.886, 5.684, 7.331], [5.883, 8.418, 11.541], [1.255, 1.084, 13.23], [7.033, 7.432, 12.121], [1.88, 10.378, 6.781], [2.118, 1.166, 10.966], [10.375, 2.452, 11.173], [0.958, 5.994, 10.16], [4.791, 5.529, 7.998], [2.516, 5.028, 12.314], [6.116, 10.064, 12.025], [1.972, 9.331, 8.014], [1.638, 6.504, 7.059], [8.001, 3.367, 10.865], [10.002, 1.193, 16.377], [7.043, 6.214, 13.283], [9.27, 1.555, 6.731], [6.573, 7.714, 5.988], [0.761, 7.43, 10.959], [0.367, 1.914, 6.454], [4.869, 4.063, 5.803], [5.926, 2.204, 12.113], [4.868, 2.918, 8.137], [9.285, 6.987, 6.449], [3.149, 9.836, 9.006], [8.381, 6.244, 14.146], [9.59, 3.572, 8.775], [6.321, 9.27, 5.516], [5.063, 0.869, 11.768], [9.541, 9.507, 8.357], [3.908, 0.43, 12.823], [3.066, 2.214, 6.216], [2.344, 5.363, 10.725], [0.346, 6.641, 6.058], [4.936, 4.735, 20.098], [8.609, 4.787, 20.146], [10.009, 1.098, 20.594], [3.236, 1.256, 22.707], [6.714, 1.014, 20.528], [8.485, 10.348, 22.228], [5.061, 10.105, 20.164], [6.734, 7.943, 24.242], [10.118, 2.128, 18.91], [4.47, 7.951, 12.068], [3.27, 6.165, 20.55], [6.84, 2.275, 18.861], [10.235, 6.504, 22.718], [3.231, 5.13, 24.192], [8.489, 3.839, 23.815], [9.866, 8.891, 19.472], [4.987, 9.091, 23.813], [6.856, 9.002, 19.717], [1.487, 7.62, 22.426], [4.984, 2.375, 22.422], [4.986, 7.622, 22.424], [3.233, 10.38, 24.175], [1.477, 6.616, 18.606], [8.551, 10.168, 20.153], [8.341, 7.996, 17.148], [8.46, 0.873, 18.584], [1.357, 1.158, 18.393], [4.714, 4.085, 16.033], [10.234, 7.942, 24.241], [3.236, 6.503, 22.719], [3.563, 1.062, 20.556], [1.449, 5.16, 20.165], [2.818, 3.702, 19.75], [10.222, 6.236, 20.603], [6.735, 6.506, 22.716], [3.294, 1.963, 18.853], [10.239, 2.69, 24.235], [10.428, 3.739, 20.171], [8.486, 9.094, 23.813], [6.348, 6.255, 20.123], [8.49, 5.098, 22.236], [1.49, 2.374, 22.416], [1.481, 10.346, 22.228], [4.858, 0.529, 18.365], [6.738, 10.386, 24.185], [5.075, 8.283, 17.709], [4.991, 10.347, 22.229], [10.24, 5.132, 24.193], [10.101, 7.433, 18.259], [3.236, 2.686, 24.242], [6.757, 3.739, 20.371], [0.46, 3.78, 17.578], [4.981, 5.096, 22.236], [4.985, 3.839, 23.817], [1.862, 4.158, 15.324], [6.736, 5.133, 24.187], [6.892, 7.405, 18.42], [4.391, 9.826, 16.524], [3.282, 7.598, 18.724], [3.696, 8.726, 20.18], [8.484, 7.623, 22.424], [10.237, 1.255, 22.709], [6.735, 2.693, 24.238], [1.486, 9.09, 23.813], [6.735, 1.257, 22.71], [3.238, 7.94, 24.244], [10.235, 10.384, 24.184], [8.487, 2.374, 22.422], [3.102, 1.813, 16.664], [8.493, 3.403, 18.669], [1.488, 3.839, 23.814], [1.486, 5.095, 22.233], [6.812, 4.754, 12.611], [1.83, 6.406, 13.081], [7.814, 9.019, 14.66], [5.016, 3.158, 18.677], [4.838, 5.703, 16.614], [0.174, 8.737, 16.601], [1.172, 10.411, 16.724], [0.29, 4.465, 16.091], [6.438, 6.071, 16.831], [3.634, 6.702, 15.884], [6.502, 10.305, 14.282], [4.855, 8.965, 14.728], [9.196, 7.742, 15.192], [3.314, 3.108, 15.537], [9.553, 3.643, 15.19], [3.693, 2.492, 14.145], [4.297, 5.743, 18.282], [2.652, 9.269, 17.586], [5.783, 6.474, 14.251], [8.56, 6.172, 18.726], [4.006, 7.133, 13.842], [2.122, 9.003, 12.794], [8.703, 2.09, 15.604], [5.759, 0.577, 15.869], [10.338, 8.112, 13.534], [8.029, 1.303, 14.268]]}, "run_times": ["melt and quench of 2 cells with the learned potential PET-MAD, 64 runs (170 atoms): 2,926 to 6,431 s each on 4 vCPUs (AMD EPYC, Intel Xeon).", "r²SCAN relaxation, 128 runs (170 atoms): 110 to 1,240 s each on 16 vCPUs (AMD EPYC, Intel Xeon).", "HSE06 single point, 3 runs (170 atoms): 637 to 2,384 s each on 16 vCPUs (AMD EPYC, Intel Xeon)."]}